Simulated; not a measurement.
{"formula": "ScTi9N9", "space_group": "P-1", "property": "surface energy and work function", "of": {"face": "(0 1 0)", "termination": "half a plane of Ti, with TiN at 0.58 Å beneath it as cut"}, "method": {"name": "r²SCAN on a slab", "program": "dft", "known_error": "In our r²SCAN tests, work functions were 0.2 eV too low on average and up to 0.7 (37 faces of 16 crystals), and five elements' mean surface energies within 21% of measurement; compounds' are untested."}, "notes": ["The surface stress is rough: in our test on one face of a metal, it went from 0.8 to 1.9 N/m with the mesh and the thickness.", "The cut leaves half of one plane on each side, and a face that ends in a whole plane can have very different values.", "The cut breaks 44.3 Ti–Ti (2.92 to 3.10 Å), 26.6 Ti–N (2.09 to 2.13 Å) and 3.0 Sc–Ti (3.01 Å) bonds per nm², for the two new faces together.", "The slab is bare and stoichiometric. A learned potential (PET-OMat) chose its cut and starting positions, from which r²SCAN relaxed it. A reconstruction may have been missed, and no other thickness was tried."], "values": {"surface_energy_J_per_m2": 2.86, "work_function_eV": 3.69, "tensile_surface_stress_averaged_over_directions_N_per_m": 0.4, "outer_atoms_move_out_from_slab_middle_A": {"Ti": -0.23}}, "structure": {"cell": {"a": 5.2, "b": 6.016, "c": 6.737, "alpha": 77.11, "beta": 75.06, "gamma": 73.17}, "sites": [["Sc", "1a", 0, 0, 0], ["Ti", "1c", 0, 0.5, 0], ["Ti", "2i", 0.1864, 0.297, 0.6015], ["Ti", "2i", 0.1913, 0.8074, 0.6059], ["Ti", "2i", 0.3924, 0.6034, 0.1905], ["Ti", "2i", 0.3968, 0.1009, 0.2067], ["N", "1f", 0.5, 0, 0.5], ["N", "2i", 0.098, 0.4005, 0.3006], ["N", "2i", 0.1016, 0.8974, 0.3066], ["N", "2i", 0.3065, 0.2051, 0.8962], ["N", "2i", 0.3067, 0.6933, 0.8984]], "relaxed_in": "r²SCAN", "starting_structure": "a calculated one from the Materials Project", "slab": {"atoms": 76, "thickness_A": 11.4, "surface_cell": {"a": 5.2, "b": 13.13, "gamma": 82.4}}}, "ground_state": {"method": "r²SCAN", "program": "dft", "energy_above_hull_meV_per_atom": 18, "magnetic_order": "none"}, "notes_on_the_results": {"notes": ["Another cut of this face gives 2.86 J/m², as the mean of its two sides."]}, "run_times": {"this_property": ["The learned potential PET-OMat, first guess at the structure, which DFT may not use (19 atoms): 9 s on 4 vCPUs (Intel Xeon).", "The learned potential PET-OMat, screening and relaxations of candidate slabs, 4 runs: from 49 s (at most 200 atoms, 2 faces) to 2.7 min (at most 112 atoms, 19 faces) on 16 vCPUs, summing to 6.7 min.", "r²SCAN relaxation in a fixed cell (95 atoms, 16 k-points, cell with vacuum, 6 steps): 2.0 min on 16 vCPUs (AMD EPYC).", "r²SCAN single point, 2 runs: 4 s (19 atoms, 1,116 k-points) and 5 s (95 atoms, 36 k-points, cell with vacuum) on one H100 GPU.", "r²SCAN relaxation in a fixed cell, 4 runs (cell with vacuum): from 54 s (38 atoms, 42 k-points, 5 steps) to 2.4 min (76 atoms, 28 k-points, 6 steps) on 16 vCPUs, summing to 6.4 min.", "r²SCAN single point, 8 runs: from 52 s (19 atoms, 1,089 k-points) to 2.1 min (38 atoms, 660 k-points) on 16 vCPUs (AMD EPYC), summing to 12 min.", "Together these used 7.4 vCPU-hours and 10 s of an H100.", "These runs were for 5 cuts of its faces together."]}}